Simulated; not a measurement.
{"formula": "CaBi2Cu2O4Se2", "space_group": "I4/mmm", "property": "optical response and colour of a metal", "method": {"name": "r²SCAN+rVV10", "program": "dft", "known_error": "In our tests on 21 metals, its reflectance near 633 nm missed the measured one by 4 percentage points in the median, but by 19 to 28 in copper, TiN and AuAl₂, and in an earlier test by 38 in VN."}, "notes": ["The spectrum is that of independent particles, without local fields or spin–orbit coupling. The free electrons' damping isn't calculated, but taken as 0.1 eV. The transitions between bands are smeared by 0.1 eV, and their lifetimes, which would smooth peaks and dips, are left out.", "A reflectance is a flat surface's at normal incidence, and the colour is that of its mirror reflection in daylight. They and ε are means over polarisations. The film is free-standing and has that mean ε, and the sunlight is AM1.5G. The sphere is far smaller than the wavelength, and a value for a range is a mean over photon energy. The dip is the lowest clear local minimum from 390 to 750 nm, and its place is only rough.", "Local fields would change ε most for light polarised perpendicular to its layers.", "The lowest plasmon is taken as the first energy at which ε₁ rises through zero with an ε₂ under 2, or under 5 if that zero is sharp. The strongest peak of energy loss can lie far higher.", "The remaining notes are on the crystal's structure and ground state.", "r²SCAN binds monovalent Cu in oxides too weakly against divalent Cu and the metal, by about 0.1 eV for each Cu atom in our test against measurement. So it makes Cu₂O unstable against CuO and Cu, though the real one is stable."], "values": {"unscreened_plasma_energy_of_free_electrons_eV": 2.68, "least_unscreened_plasma_energy_over_polarisations_eV": 1.2, "polarisation_of_plasmon_and_onset": "across c", "lowest_plasmon_eV": 1.53, "interband_onset_eV": null, "width_of_clear_window_above_plasmon_eV": 0.0, "reflectance_percent": {"450 nm": 17, "550 nm": 16, "633 nm": 11, "650 nm": 10}, "permittivity_at_633_nm": {"ε1": 3.5, "ε2": 1.3}, "dip_in_reflectance": {"wavelength_nm": 740, "reflectance_percent": 4}, "interband_ε2": {"0.5 eV": 19, "0.75 eV": 9.9, "1 eV": 6.2, "1.25 eV": 2.4, "1.5 eV": 1.5, "2 eV": 1.2, "3 eV": 1.0, "5 eV": 5.9}, "colour_CIELAB": {"L*": 46, "a*": -10, "b*": -3, "C*": 11}, "sunlight_absorbed_by_an_opaque_piece_percent": 71, "daylight_through_a_10_nm_film_percent": 81, "width_of_hyperbolic_range_eV": 0.0, "absorption_of_a_small_sphere_in_water_um2_per_um3": {"400 to 700 nm": 6.9, "700 to 1350 nm": 20}, "mean_interband_ε2_from_800_to_2500_nm": 6.9}, "structure": {"cell": {"a": 3.839, "c": 25.707}, "sites": [["Ca", "2a", 0, 0, 0], ["Bi", "4e", 0, 0, 0.4038], ["Cu", "4d", 0, 0.5, 0.25], ["O", "8g", 0, 0.5, 0.0571], ["Se", "4e", 0, 0, 0.1921]], "relaxed_in": "r²SCAN+rVV10", "starting_structure": "a calculated one from the Alexandria database"}, "ground_state": {"method": "r²SCAN+rVV10", "program": "dft", "energy_above_hull_meV_per_atom": 53, "magnetic_order": "none"}, "notes_on_the_results": {"notes": ["The free electrons' plasma energy is 2.68 eV (3.2 across c and 1.2 along c). The plasmon is given for light polarised across c, where the crystal conducts best. With the transitions between bands, the lowest plasmon lies at 1.53 eV, where that polarisation's ε₁ rises through zero and ε₂, with the free electrons' part, is 1.4. By axis, the lowest plasmons are: 1.53 eV across c and none under 8 eV (a zero at 0.33 eV is too damped) along c.", "Up to 8 eV, the mean ε₂ of the transitions between bands has local peaks of 2.6 at 2.5 eV and 7.5 at 5.5 eV. For light polarised across c, the ε₂ of the transitions between bands is already over 1 at 0.3 eV, the lowest energy that is looked at, so no onset is given. But it falls under 1 higher up. Counting only energies below 5 eV, it stays there longest from 1.56 eV, and that stretch ends at 1.82 eV. It is over 1 at the plasmon, so no clear window, in which it would stay under 1, opens there.", "Between 0.5 and 5 eV, a small sphere of it in water absorbs with its most prominent peak at 1.30 eV, where its cross-section for each volume is 44 μm² per μm³ and ε is −3.0 + 2.3i for the polarisation that absorbs most. The sphere's plasmon needs ε₁ near −3.5 and a small ε₂.", "From 1.31 eV to 1.53 eV, ε₁ is negative for one polarisation and positive for another, and that is the widest of several such stretches. But to count as hyperbolic it has to be larger in size than ε₂ in both, and no such range is 0.05 eV wide. Within that stretch it comes nearest at 1.44 eV, where ε is −0.93 + 1.7i across c and 0.88 + 2.5i along c."]}, "run_times": {"this_property": ["r²SCAN+rVV10 single point with independent-particle optics (11 atoms, 324 k-points, 162-point k-mesh for the optics, 130 bands, k·p interpolation between the k-points): 72 s on 4 vCPUs (Intel Xeon)."]}}